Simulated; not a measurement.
{"formula": "Cs2SrH2Cl2", "space_group": "I4/mmm", "property": "spin–orbit splittings at the band edges", "method": {"name": "r²SCAN with spin–orbit coupling", "program": "dft", "known_error": "In our tests on 11 semiconductors with no atom heavier than tellurium, r²SCAN's split-off energies were typically 5% under the measured ones (in Carrier and Wei, arXiv:cond-mat/0403409), while its gaps are usually too narrow, and its spin splittings have had only one test against measurement (Sakano et al., arXiv:1205.3005)."}, "notes": ["The bands, and so the gap, were made self-consistent with spin–orbit coupling, with no atom moved.", "The crystal has an inversion, which with time reversal keeps every level twofold, so no band's spins are split.", "Coordinates of k are in the reciprocal axes of the conventional cell.", "The remaining notes are on the crystal's structure and ground state.", "The gap in r²SCAN+rVV10 is typically 20 to 30% too narrow, by our tests."], "values": {"r²SCAN_gap_without_the_coupling_eV": 4.11, "r²SCAN_gap_with_the_coupling_eV": 4.11, "valence_top_at": "zone-boundary point k = (0.5, 0.5, 0)", "conduction_bottom_at": "zone-boundary point k = (0.5, 0.5, 0)", "valence_spin_splitting_meV": 0, "valence_spin_splitting_coefficient_α_eV_Å": 0, "conduction_spin_splitting_meV": 0, "conduction_spin_splitting_coefficient_α_eV_Å": 0}, "structure": {"cell": {"a": 4.898, "c": 17.503}, "sites": [["Cs", "4e", 0, 0, 0.3612], ["Sr", "2a", 0, 0, 0], ["H", "4c", 0, 0.5, 0], ["Cl", "4e", 0, 0, 0.1647]], "relaxed_in": "r²SCAN+rVV10", "starting_structure": "a calculated one from the Alexandria database"}, "ground_state": {"method": "r²SCAN+rVV10", "program": "dft", "energy_above_hull_meV_per_atom": 74, "magnetic_order": "none"}, "notes_on_the_results": {"notes": ["Without the coupling, neither edge is a threefold level that lies clear of the other bands, so no split-off energy is given."]}, "run_times": {"this_property": ["r²SCAN single point, 2 runs (7 atoms): 14 s (75 k-points) and 20 s (243 k-points) on 4 vCPUs (Intel Xeon).", "r²SCAN single point with band energies, 3 runs (7 atoms, 75 k-points): from 11 s (bands at 10 k-points) to 19 s (bands at 30 k-points) on 4 vCPUs (Intel Xeon), summing to 42 s.", "r²SCAN+SOC single point with band energies (7 atoms, 75 k-points, with a search for the band edges over many further k-points): 11 s on 16 vCPUs (Intel Xeon).", "Together these used 8.0 vCPU-minutes."]}}